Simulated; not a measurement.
{"formula": "KLiAgF6", "space_group": "C2", "property": "magnetic ordering temperature, exchange couplings and magnons", "method": {"name": "r²SCAN fit to collinear orders' energies, with a classical Monte Carlo", "program": "The DFT code and UppASD 6.0.2", "known_error": "Our tests had too few crystals with such spins to give its error."}, "notes": ["These values belong to the calculated collinear order, which may well not be the real one, and another order would have others.", "The couplings are from the energies of collinear orders, with the relaxed crystal held. 20 runs were made, in cells of up to 36 atoms. The k-meshes have 40 to 80 points.", "The model leaves out anisotropy, which can hold a collinear order against a small gain.", "The Curie–Weiss temperature is much rougher than an ordering temperature, and can have the wrong sign where couplings compete.", "A coupling's neighbours are the number of such pairs that an atom of its first site has, on average.", "With the same couplings, quantum spins S would have mean-field and Curie–Weiss temperatures (S + 1)/S times as large as these classical ones.", "The remaining notes are on the crystal's structure and ground state.", "r²SCAN can choose the wrong magnetic order, or give one to a crystal that really has none."], "caution": "Some of these results are doubtful; see the notes after them.", "values": {"curie_temperature_K": null, "mean_field_temperature_K": null, "curie_weiss_temperature_K": -0.68, "model_keeps_the_order": false, "magnon_bandwidth_meV": null, "mean_spins_with_what_they_induce_μB": {"Ag": 1.0}, "chief_couplings": [{"pair": "Ag–Ag", "distance_Å": 5.21, "neighbours": 4, "J_meV": 0.04}, {"pair": "Ag–Ag", "distance_Å": 5.37, "neighbours": 2, "J_meV": -0.14}, {"pair": "Ag–Ag", "distance_Å": 5.83, "neighbours": 2, "J_meV": -0.01}, {"pair": "Ag–Ag", "distance_Å": 7.86, "neighbours": 4, "J_meV": -0.01}, {"pair": "Ag–Ag", "distance_Å": 8.01, "neighbours": 2, "J_meV": -0.01}]}, "structure": {"cell": {"a": 5.372, "b": 8.92, "c": 5.827, "beta": 91.2}, "sites": [["K", "2a", 0, 0, 0], ["Li", "2b", 0, 0.6796, 0.5], ["Ag", "2b", 0, 0.3361, 0.5], ["F", "4c", 0.137, 0.496, 0.6846], ["F", "4c", 0.1707, 0.1869, 0.6842], ["F", "4c", 0.1821, 0.8152, 0.7002]], "relaxed_in": "r²SCAN", "starting_structure": "a calculated one from the Alexandria database"}, "ground_state": {"method": "r²SCAN", "program": "dft", "energy_above_hull_meV_per_atom": 37, "magnetic_order": "ferromagnetic", "kind_of_order_is_decided_in_this_method": false}, "notes_on_the_results": {"notes": ["They are fitted to E = −Σ J e·e over pairs of unit vectors, so a positive J favours parallel spins. There are 7 couplings, out to 8.0 Å, which take in those of longer bonds. Of the couplings, 2 are too small to tell from none, and taken as none. The fit misses the energies by 0.00 meV per spin, where those energies span 0.38 meV per spin. Divalent silver is like divalent copper, for which KCuF₃ came out over four times too warm, and it has hardly been tested here. One of the orders lies 0.23 meV per spin below the calculated order.", "All of one atom's couplings add up to: Ag −0.18 meV.", "Cooled in UppASD, the model ends in a spiral with a period of about 11 Å, 0.24 meV per spin below this order. In that state the Ag–Ag pairs at 5.21 Å that are parallel in this order have a mean cosine of +0.17, and the Ag–Ag pairs at 5.37 Å that are parallel in this order have a mean cosine of −0.94.", "In a classical Monte Carlo (UppASD) the cooled state orders at 0.48 K, against 1.2 K in mean field. Since that state isn't the collinear order that was calculated, neither of its temperatures is given as a value.", "The remaining notes are on the crystal's structure and ground state.", "The magnetic order is undecided, since the lowest states are too close to rank with confidence.", "The gap depends on the order: in r²SCAN and on the same k-points, another state, with opposed spins and no net moment, has a gap that is 0.06 eV wider.", "Without a U, the gap in r²SCAN of a compound with moments on an open d shell can be several times too narrow."]}, "run_times": {"this_property": ["r²SCAN single point, 20 runs (spin-polarised): from 12 s (18 atoms, 72 k-points) to 63 s (36 atoms, 48 k-points) on 16 vCPUs (Intel Xeon), summing to 10 min.", "UppASD, classical Heisenberg Monte Carlo temperature scan with the model's ground state (1 spin and 7 couplings per cell, supercells of some thousands of spins): 33 s on 16 vCPUs (AMD EPYC).", "Together these used 2.9 vCPU-hours."]}}